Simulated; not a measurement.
{"formula": "CrNi2Ir2", "space_group": "Immm", "property": "altermagnetism and spin splitting", "method": {"name": "r²SCAN", "program": "dft", "known_error": "Its classing of a given order agreed with a second analysis for all 137 antiferromagnets in our tests, so it is as sure as the calculated order and structure."}, "notes": ["The values leave out spin–orbit coupling.", "The remaining notes are on the crystal's structure and ground state.", "r²SCAN puts the magnetic metals Cr, Fe and Co too low in energy beside many of their compounds, so one that has been made can seem unstable, most of all where that element is among its competing phases.", "r²SCAN can give a metal moments that are too large, or that the real one lacks, and can choose the wrong order."], "values": {"is_altermagnet": false, "largest_spin_moment_within_a_sphere_μB": 2.2}, "structure": {"cell": {"a": 2.652, "b": 3.603, "c": 13.059}, "sites": [["Cr", "2a", 0, 0, 0], ["Ni", "4i", 0, 0, 0.2042], ["Ir", "4i", 0, 0, 0.3972]], "relaxed_in": "r²SCAN", "starting_structure": "a calculated one from the Alexandria database"}, "ground_state": {"method": "r²SCAN", "program": "dft", "energy_above_hull_meV_per_atom": 91, "magnetic_order": "antiferromagnetic"}, "notes_on_the_results": {"notes": ["In the calculated order, spins are opposed in all of the Cr–Cr pairs at 2.65 Å and in all at 3.60 Å. The real crystal's pattern can be another.", "It isn't an altermagnet, since a translation takes one spin's atoms to the other's, which makes the two spins' bands the same at every k-point. None of the orders that were searched is one."]}}